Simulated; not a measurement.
{"formula": "CoMnO4", "space_group": "P2/m", "property": "effective masses", "method": {"name": "r²SCAN+U+rVV10 without spin–orbit coupling or phonons, as the bare bands' conductivity masses, averaged over each edge's carriers at 300 K", "program": "The DFT code and BoltzTraP2 26.3.1"}, "notes": ["The layers lie in the ab plane.", "A carrier's mass is the harmonic mean over directions.", "The distance to the next band is the least at one k-point, among the states within 0.1 eV of the edge.", "A density-of-states mass is that of one band with both spins which would hold as many carriers.", "The moments are held in their order, which a real crystal may have lost at 300 K. Another order, even of nearly the same energy, can halve or double a heavy mass.", "These masses can depend strongly on the U, and with the same U two codes differed by a quarter in one of our tests. Real carriers in such a crystal may hop as small polarons, which are left out.", "Coordinates of k are in the reciprocal axes of the conventional cell.", "The remaining notes are on the crystal's structure and ground state.", "In our tests on oxides, the gap in r²SCAN with a U missed measured ones by 0.5 eV on average, and was about as often too wide as too narrow.", "r²SCAN+U+rVV10 can choose the wrong magnetic order, or give one to a crystal that really has none."], "caution": "Some of these results are doubtful; see the notes after them.", "values": {"electron_mass_mₑ": 1.0, "electron_masses_by_direction_mₑ": {"at 2° from a": 0.85, "along b": 1.0, "at 2° from the normal to the ab plane": 1.4}, "electron_mass_within_layers_mₑ": 0.92, "electron_density_of_states_mass_mₑ": 0.68, "effective_density_of_conduction_states_at_300_K_per_cm3": 1.4e+19, "conduction_bottom_at": "zone-boundary point k = (0.5, 0, −0.5)", "distance_to_the_next_conduction_band_of_its_spin_eV": 0.86, "distance_to_the_conduction_bottom_of_the_other_spin_eV": 0.2, "hole_mass_mₑ": 3.1, "hole_masses_by_direction_mₑ": {"at 10° from a": 2.3, "along b": 3.1, "at 10° from the normal to the ab plane": 4.9}, "hole_mass_within_layers_mₑ": 2.6, "hole_density_of_states_mass_mₑ": 6.6, "effective_density_of_valence_states_at_300_K_per_cm3": 4.2e+20, "valence_top_at": "near k = (0.35, 0.06, −0.19)", "distance_to_the_next_valence_band_of_its_spin_eV": 0.18, "distance_to_the_valence_top_of_the_other_spin_eV": 0.13}, "structure": {"cell": {"a": 4.897, "b": 2.846, "c": 4.687, "beta": 110.27}, "sites": [["Co", "1a", 0, 0, 0], ["Mn", "1e", 0.5, 0.5, 0], ["O", "2m", 0.2595, 0, 0.7855], ["O", "2n", 0.2342, 0.5, 0.2134]], "relaxed_in": "r²SCAN+U+rVV10 (U = 2.3 eV on Co and 1.7 eV on Mn)", "starting_structure": "a calculated one from the Alexandria database"}, "ground_state": {"method": "r²SCAN+U+rVV10", "program": "dft", "energy_above_hull_meV_per_atom": 146, "magnetic_order": "ferromagnetic", "kind_of_order_is_decided_in_this_method": false}, "notes_on_the_results": {"notes": ["HSE06 puts the conduction bottom at zone-boundary point k = (0.5, 0.5, −0.5), so the electrons' masses may differ from these.", "The gap of these bands, 1.40 eV, is well under HSE06's, 2.42, but HSE06 can overstate the gaps of such compounds, so either may be the nearer.", "The remaining notes are on the crystal's structure and ground state.", "Another structure of this formula, one from the Materials Project in space group Cmmm, lies 53 meV per atom below the crystal.", "The magnetic order is undecided, since the lowest states are too close to rank with confidence.", "The gap depends on the order: in r²SCAN+U+rVV10 and on the same k-points, another state, with opposed spins and no net moment, has a gap that is 0.28 eV wider."], "on_the_method": {"known_error": "We have no test on magnets or on bands as narrow as its holes', whose masses depend strongly on the functional and the U, and whose real carriers often hop as small polarons."}}, "run_times": {"this_property": ["r²SCAN+U+rVV10 single point with band energies, 6 runs (6 atoms, 640 k-points, spin-polarised): from 8 s (bands at 1 k-point) to 17 s (bands at 320 k-points) on 16 vCPUs, summing to 69 s.", "BoltzTraP2, band interpolation and Boltzmann transport (6 atoms, 6 bands, 769 irreducible k-points): 22 s on 4 vCPUs (AMD EPYC).", "Together these used 20 vCPU-minutes."]}}